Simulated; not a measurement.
{"formula": "LaZrCo", "space_group": "P4/nmm", "property": "Bader charges", "method": {"name": "r²SCAN, with Bader's analysis of the density", "program": "our DFT code", "known_error": "In our tests on over 100 crystals, our DFT code's and VASP's mean charges of an element differed by 0.01 e in the median, and by about 0.3 e at most, in perchlorates, where our DFT code's match a calculation with all the electrons."}, "notes": ["A Bader charge is not an oxidation state: in a salt it's usually smaller, and in an alloy it also counts how the atoms share the space.", "Our own script averages the atoms' charges, and gives any maximum of the density on a bond between two like atoms of a non-metal or metalloid to those atoms.", "Electrons between the atoms, as in an electride, count as an atom's unless the density has a maximum there.", "The remaining notes are on the crystal's structure and ground state.", "r²SCAN puts the magnetic metals Cr, Fe and Co too low in energy beside many of their compounds, so one that has been made can seem unstable, most of all where that element is among its competing phases."], "structure": {"origin_choice": 2, "cell": {"a": 4.611, "c": 6.271}, "sites": [["La", "2c", 0.25, 0.25, 0.3957], ["Zr", "2a", 0.75, 0.25, 0], ["Co", "2c", 0.25, 0.25, 0.8036]], "relaxed_in": "r²SCAN", "starting_structure": "a guess, made by putting other elements into a known structure and scaling its cell"}, "values": {"mean_charges_e": {"La": 0.86, "Zr": 1.07, "Co": -1.93}, "mean_basin_volumes_Å3": {"La": 25.5, "Zr": 17.0, "Co": 24.2}}, "ground_state": {"method": "r²SCAN", "program": "our DFT code", "energy_above_hull_meV_per_atom": 88, "magnetic_order": "none"}, "run_times": {"this_property": ["Our DFT code, r²SCAN single point with Bader charges (6 atoms, 640 k-points): 22 s on 4 vCPUs (AMD EPYC)."]}}